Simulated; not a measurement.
{"formula": "Y5Pd4In", "space_group": "P4/mmm", "property": "Bader charges", "method": {"name": "r²SCAN, with Bader's analysis of the density", "program": "our DFT code", "known_error": "In our tests on over 100 crystals, our DFT code's and VASP's mean charges of an element differed by 0.01 e in the median, and by about 0.3 e at most, in perchlorates, where our DFT code's match a calculation with all the electrons."}, "notes": ["Sites are numbered by element in the order of the structure's list, and are given only where an element's atoms differ by 0.05 e or more.", "A Bader charge is not an oxidation state: in a salt it's usually smaller, and in an alloy it also counts how the atoms share the space.", "Our own script averages the atoms' charges, and gives any maximum of the density on a bond between two like atoms of a non-metal or metalloid to those atoms.", "Electrons between the atoms, as in an electride, count as an atom's unless the density has a maximum there."], "structure": {"cell": {"a": 3.514, "c": 18.162}, "sites": [["Y", "1a", 0, 0, 0], ["Y", "2g", 0, 0, 0.1924], ["Y", "2g", 0, 0, 0.3829], ["Pd", "2h", 0.5, 0.5, 0.0956], ["Pd", "2h", 0.5, 0.5, 0.2891], ["In", "1d", 0.5, 0.5, 0.5]], "relaxed_in": "r²SCAN", "starting_structure": "a calculated one from the Alexandria database"}, "values": {"mean_charges_e": {"Y": 1.62, "Pd": -1.69, "In": -1.33}, "charges_of_unlike_sites_e": {"Y1": 1.65, "Y2": 1.65, "Y3": 1.56, "Pd1": -1.65, "Pd2": -1.72}, "mean_basin_volumes_Å3": {"Y": 16.0, "Pd": 27.7, "In": 33.3}}, "ground_state": {"method": "r²SCAN", "program": "our DFT code", "energy_above_hull_meV_per_atom": 37, "magnetic_order": "none"}, "run_times": {"this_property": ["Our DFT code, r²SCAN single point with Bader charges (10 atoms, 392 k-points): 28 s on 4 vCPUs (AMD EPYC)."]}}